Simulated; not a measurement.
{"material": "amorphous Zn₆₆In₃₄ oxide", "nominal_atomic_percent": {"In": 15.67, "O": 53.92, "Zn": 30.41}, "how_its_cells_were_made": "The learned potential PET-MAD-S 1.6 cooled 6 melts of about 102 atoms (starting temperature 2900 to 3100 K) at 64 to 69 K/ps, with its pressure corrected to DFT's, to 45% of their starting temperature, and then to 300 K in a few ps. VASP, in r²SCAN+rVV10 without spin, then relaxed each glass's atoms and volume at 0 K. Springs kept the hot anions from pairing. So fast a quench leaves more disorder than a real glass has, and the composition may really crystallise or unmix.", "cell": "Number 4 of 6. One cell's values scatter about the glass's.", "atoms_in_the_cell": {"In": 16, "O": 55, "Zn": 31}, "structure": {"method": "A learned potential's quench, last relaxed in r²SCAN+rVV10 by our DFT code.", "cubic_cell_side_angstrom": 10.95, "positions_angstrom": {"In": [[5.29, 10.51, 2.12], [10.58, 8.68, 3.29], [1.96, 2.94, 4.07], [7.01, 7.87, 2.51], [6.68, 4.82, 0.18], [3.33, 0.34, 9.67], [7.35, 10.61, 4.84], [0.84, 1.08, 6.7], [8.69, 9.5, 0.0], [3.31, 2.95, 7.54], [4.45, 5.26, 2.63], [6.18, 1.22, 10.43], [3.09, 2.67, 0.92], [10.81, 7.49, 8.38], [2.36, 6.28, 5.92], [5.79, 2.44, 5.02]], "O": [[5.57, 0.53, 6.03], [6.46, 5.96, 1.91], [9.31, 9.54, 4.77], [3.5, 9.54, 2.59], [2.74, 9.39, 10.35], [4.59, 2.34, 9.08], [0.66, 9.79, 1.85], [1.99, 1.52, 2.5], [9.03, 7.03, 7.22], [3.03, 8.03, 6.91], [7.29, 2.74, 0.61], [4.88, 3.91, 0.95], [5.64, 8.69, 1.03], [3.98, 6.45, 4.43], [6.73, 3.54, 6.53], [2.67, 4.11, 2.48], [1.77, 1.42, 10.63], [6.67, 4.83, 9.06], [3.58, 2.52, 5.47], [5.31, 10.51, 9.26], [8.75, 5.28, 10.94], [2.17, 4.19, 10.48], [9.86, 0.24, 10.77], [9.25, 4.11, 7.36], [10.01, 3.0, 10.16], [3.14, 6.74, 1.71], [10.11, 1.99, 2.03], [1.97, 10.86, 5.16], [5.9, 4.03, 3.67], [4.42, 0.96, 0.62], [2.74, 0.71, 7.66], [5.75, 1.24, 3.26], [9.83, 0.95, 7.39], [0.83, 5.88, 7.42], [0.05, 5.48, 1.55], [3.54, 5.06, 7.56], [1.21, 2.99, 7.74], [4.54, 7.27, 9.72], [1.55, 7.06, 9.76], [9.17, 4.15, 3.24], [7.58, 8.53, 9.56], [7.25, 10.91, 0.87], [7.23, 6.79, 4.43], [6.26, 9.38, 3.68], [8.07, 1.62, 4.94], [0.25, 9.31, 7.38], [1.2, 4.81, 4.9], [7.62, 9.82, 6.84], [8.9, 8.29, 1.73], [6.25, 6.72, 7.08], [10.27, 8.18, 10.35], [9.86, 6.88, 3.87], [1.42, 7.99, 4.45], [7.44, 1.53, 8.71], [0.19, 2.35, 5.13]], "Zn": [[9.78, 6.76, 0.73], [6.2, 3.11, 8.31], [3.69, 0.38, 5.9], [0.48, 0.8, 1.12], [8.61, 1.31, 1.13], [8.52, 2.36, 6.71], [2.98, 8.09, 8.8], [1.01, 8.86, 0.06], [7.46, 8.09, 7.75], [7.57, 5.08, 3.54], [9.59, 2.34, 3.9], [0.12, 4.22, 6.55], [8.88, 7.47, 5.35], [2.99, 7.88, 3.36], [3.8, 8.14, 0.6], [9.4, 1.33, 9.26], [2.11, 10.68, 3.14], [7.67, 5.31, 7.06], [0.89, 2.9, 9.69], [6.39, 0.04, 7.74], [6.02, 2.71, 2.12], [5.54, 6.88, 5.35], [1.66, 9.12, 6.04], [9.56, 10.02, 6.73], [1.86, 5.49, 0.97], [5.07, 5.95, 8.44], [2.1, 5.4, 8.94], [5.77, 8.75, 10.01], [9.8, 3.86, 1.2], [10.82, 5.31, 3.54], [9.09, 4.43, 9.25]]}}, "density": {"method": "The volume that VASP's r²SCAN+rVV10 gave after the learned potential's quench.", "known_error": "It was 4% from the measured density (root mean square) in 45 oxide glasses and dense films.", "g_per_cm3": 6.0}, "thermal_conductivity": {"method": "Calculated by the harmonic theory of Allen and Feldman, in r²SCAN+rVV10 without spin, by our plane-wave PAW DFT code. That relaxed the cell's atoms again at its volume, to 0.003 eV/Å, and found its force constants by perturbation theory, at 500 eV and Γ. They were interpolated to 4×4×4 wavevectors, with the long-ranged forces of the Born charges. A mode's diffusivity sums its couplings to the others by the heat flux, and we gave that sum's delta function a Gaussian's standard deviation of 0.91 meV, which is four spacings of the lower half of the modes. The modes have Bose–Einstein statistics, and the structure is frozen at every temperature. Anharmonicity, the long free paths of sound waves, any electrons' heat and a film's interfaces are left out.", "known_error": "It usually reads low, and it failed its check on films. For about 55 bulk oxide glasses at room temperature, it gave a median 0.8 of the measured value, and 0.65 to 1.1 for eight in ten. About a quarter of those were measured as diffusivities, which we multiplied by our own heat capacities. For 19 oxide and nitride films the median was 0.8 too, but that range was 0.5 to 1.6, and it predicted the changes between one laboratory's films no better than assuming none. In–Zn and In–Ga–Zn oxides read 0.45 to 0.75, and no oxide of Hf or Zr could be checked. Other temperatures are nearly unchecked, and the cold values can be much lower still, as Si₃N₄'s was at 100 K.", "at_300_k_w_per_m_k": 0.756, "along_x_y_and_z_at_300_k_w_per_m_k": [0.747, 0.76, 0.762], "by_temperature_w_per_m_k": {"100 K": 0.456, "150 K": 0.58, "200 K": 0.663, "250 K": 0.718, "300 K": 0.756, "400 K": 0.801, "500 K": 0.825, "600 K": 0.839}}, "dielectric_response": {"method": "Perturbation theory in r²SCAN+rVV10 by our DFT code, on a shifted 2×2×2 mesh, with the ions' part from the harmonic modes at Γ. One soft mode can dominate that part in a cell.", "known_error": "These weren't themselves checked against measurements. In 356 oxide cells both constants were a median 2% above those of a method in VASP, whose static constant erred by about 25% against measured oxides. That one was 1.6 to 1.8 times too high for five of nine films with much La or Zr, and only 0.4 to 0.6 of the four highest measured constants, those of Nb₂O₅, SrTa₂O₆, LaLuO₃ and a bismuth borate.", "electronic_dielectric_constant": 4.44, "static_dielectric_constant": 13.6, "mean_born_charges_e": {"In": 3.19, "O": -2.09, "Zn": 2.07}}, "run_times": ["r²SCAN+rVV10 relaxation, perturbation theory with a field and Allen–Feldman sums in our DFT code (102 atoms): 682 s on 16 vCPUs (AMD EPYC)."]}